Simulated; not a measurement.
{"property": "energy of a planar fault", "host": "Cd", "host_structure": "hcp", "fault": "I3 (T2) stacking fault on (0 0 0 1)", "series": ["The I3 (T2) stacking fault on (0 0 0 1) in hcp crystals", "Planar faults in hcp Cd"], "definition": "The energy is the excess over the perfect crystal, for each unit of the fault's area.", "method": "r²SCAN, with plane waves and PAW, in a periodic cell of 10 atoms with no vacuum, and one fault in its 29 Å. The stacking defines the structure, so none was searched for. The atoms and the cell relaxed along the normal, keeping the threefold symmetry. The plane waves faded out smoothly about a cutoff of 390 eV, with Gaussian smearing of 0.2 eV, and energies are taken to zero width. The k-mesh was 37×37×4, shifted off Γ. The DFT code's search for lower electronic states ran on each final structure, and included magnetic ones. PBEsol, RPBE and LDA repeated it as single points on r²SCAN's structures, at 300, 300 and 300 eV. The structures were scaled by 0.988 for PBEsol, 1.035 for RPBE and 0.973 for LDA, which brings the pure host to that functional's own volume. There is no spin–orbit coupling, and no vibration or temperature. Neighbours are listed out to 3.61 Å, or to 1.22 times the nearest one's distance if that is more.", "known_errors": "Against measured intrinsic faults in eight fcc metals, three of them from compilations, the median error was 7% (11 mJ/m²) in r²SCAN, 9% in PBEsol and 21% in RPBE. Other stackings weren't checked, nor any hcp metal but Co. Cells half as long again moved 14 faults' energies by 1.2 mJ/m² (0.5%) on average, and at most by 9 (2.5%). A metal's expansion is an estimate, corrected by its leftover stress and a guessed stiffness, and can differ by 0.05 Å from its relaxed structure's.", "fault_energy_mJ_per_m2": {"r2SCAN": 51.3, "PBEsol": 58.6, "RPBE": 27.8, "LDA": 61.8}, "agreement": "The methods agree on the sign. They span 34, or 68% of their mean size.", "at_the_fault_r2SCAN": {"energy_for_each_cell_of_the_plane_meV": 24.3, "area_of_that_cell_ang2": 7.6, "expansion_along_the_normal_ang": 0.08, "before_relaxing_mJ_per_m2": 52.4, "layers_by_cubic_or_hexagonal_stacking": "hhhhchchhh", "nearest_inequivalent_atoms": [{"element": "Cd", "height_ang": -2.93, "stacking": "cubic", "neighbours_ang": "6 Cd at 2.962, 6 Cd at 3.392", "bader_charge_e": 0.0}, {"element": "Cd", "height_ang": 0.0, "stacking": "hexagonal", "neighbours_ang": "6 Cd at 2.962, 6 Cd at 3.391", "bader_charge_e": 0.0}]}, "perfect_crystal_r2SCAN": {"space_group": "P6_3/mmc (194)", "unstrained_cell_to_which_the_indices_refer": {"a_ang": 2.962, "b_ang": 2.962, "c_ang": 5.816, "alpha": 90.0, "beta": 90.0, "gamma": 120.0}, "bulk_modulus_at_fixed_shape_and_sites_GPa": 57, "atoms": [{"element": "Cd", "neighbours_ang": "6 Cd at 2.962, 6 Cd at 3.373", "bader_charge_e": 0.0}]}, "structure_r2SCAN": {"space_group": "P-6m2 (187)", "cell_ang": [[2.962, 0.0, 0.0], [1.481, 2.565, 0.0], [0.0, 0.0, 29.16]], "atoms_ang": ["Cd 0.000 0.000 -0.037", "Cd 2.962 1.710 2.871", "Cd 0.000 0.000 5.779", "Cd 2.962 1.710 8.685", "Cd 0.000 0.000 11.615", "Cd 1.481 0.855 14.544", "Cd 0.000 0.000 17.472", "Cd 2.962 1.710 20.402", "Cd 0.000 0.000 23.308", "Cd 2.962 1.710 26.216"]}, "run_times": ["r²SCAN relaxation of the perfect crystal, in the DFT code (2 atoms): 18 s on 8 vCPUs (AMD EPYC).", "r²SCAN relaxation of a fault, with single points of it and of the perfect crystal, in the DFT code (10 atoms): 219 s on 16 vCPUs (Intel Xeon 6975P-C).", "PBEsol search for the perfect crystal's volume, in the DFT code (2 atoms): 16 s on 8 vCPUs (Intel Xeon).", "PBEsol single points on r²SCAN's structures, in the DFT code (10 atoms): 54 s on 16 vCPUs (Intel Xeon 6975P-C).", "RPBE search for the perfect crystal's volume, in the DFT code (2 atoms): 25 s on 8 vCPUs (Intel Xeon).", "RPBE single points on r²SCAN's structures, in the DFT code (10 atoms): 62 s on 16 vCPUs (AMD EPYC 9755).", "LDA search for the perfect crystal's volume, in the DFT code (2 atoms): 17 s on 8 vCPUs (Intel Xeon).", "LDA single points on r²SCAN's structures, in the DFT code (10 atoms): 61 s on 16 vCPUs (AMD EPYC 9755)."]}